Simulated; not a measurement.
{"formula": "CuFeCr4Se8", "space_group": "F-43m", "property": "magnetocrystalline anisotropy and orbital moments", "method": {"name": "r²SCAN with spin–orbit coupling, by second variation with a local stand-in for r²SCAN's exchange–correlation kernel in the spins' response", "program": "dft", "known_error": "We haven't tested its orbital moments against measurements."}, "notes": ["The crystal and its order are cubic, so to second order in the coupling no direction is favoured. The fourth-order constant that is left isn't calculated.", "Orbital moments are means over a site's atoms, within atomic spheres, in second variation, and positive where parallel to the atom's spin.", "The finest k-mesh has 125 points, with 159 empty bands and a smearing of 0.1 eV.", "An element's sites are numbered as they come in the structure.", "The remaining notes are on the crystal's structure and ground state.", "r²SCAN's large moments can open a gap in a chalcogenide or pnictide of Fe, Co or Ni that is really a metal, as FeSe is, though a real gap may also be over twice as wide.", "r²SCAN can choose the wrong magnetic order, or give one to a crystal that really has none."], "values": {"anisotropy_constant_MJ_per_m3": null, "spin_magnetisation_T": 0.29, "orbital_moments_μB": {"spins along a": {"Cu": 0.01, "Fe": 0.073, "Cr": -0.006, "Se1": 0.004, "Se2": 0.004}}}, "structure": {"cell": {"a": 10.448}, "sites": [["Cu", "4a", 0, 0, 0], ["Fe", "4c", 0.25, 0.25, 0.25], ["Cr", "16e", 0.6271, 0.6271, 0.6271], ["Se", "16e", 0.3826, 0.3826, 0.3826], ["Se", "16e", 0.8671, 0.8671, 0.8671]], "relaxed_in": "r²SCAN", "starting_structure": "a calculated one from the Materials Project"}, "ground_state": {"method": "r²SCAN", "program": "dft", "energy_above_hull_meV_per_atom": 0, "magnetic_order": "ferrimagnetic"}, "notes_on_the_results": {"notes": ["In the calculated order, spins are parallel out to 3.76 Å, and opposed in all of the Cr–Fe pairs at 4.34 Å. The real crystal's pattern can be another.", "Spin–orbit coupling is added to the collinear state by second variation. In r²SCAN the spin moments within atomic spheres are Cu −0.13, Fe −3.51, Cr 2.86, Se1 −0.15, Se2 −0.15 μB."]}, "run_times": {"this_property": ["r²SCAN single point with force-theorem magnetic anisotropy (14 atoms, 5×5×5 k-mesh, spin-polarised): 2.7 min on 4 vCPUs (AMD EPYC)."]}}